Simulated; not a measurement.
{"formula": "CaMg6Cu6", "space_group": "Immm", "property": "orbital make-up of the electronic states", "method": {"name": "r²SCAN, with Löwdin's projections of the states", "program": "our DFT code", "known_error": "In our tests on 61 crystals, our DFT code and VASP agreed within 0.05 eV on a centre and 1 point on a share nine times in ten, but another choice of orbitals often changes a share by 10 to 60% of itself, and typically moves a centre by 0.1 eV, or by 0.3 for an early metal's d and 0.7 for a metal's p."}, "notes": ["Our DFT code projects the states on free atoms' orbitals, made orthogonal by Löwdin's method, and our own script averages over energy, so counts and shares are approximate.", "A shell's centre is the mean energy of the middle 80% of its filled states, over all its element's atoms, and its marks are the means around their 10% and 90% points. Its count includes its share of the bonds, so a formally empty shell has one too.", "Energies are from the Fermi level, and states are counted down to −12 eV. A shell may have gaps between its marks, so its centre is a mean and needn't be a level. Weight in a distant band can pull a mark far out, and the centre too.", "Densities of states are of both spins, and are converged to about 5%, except beside narrow peaks and in dips. Those at the Fermi level are averaged over about 0.1 eV, so beside a steep edge they take in its tail.", "The empty d shell of Ca is projected on for the shares, and not for the counts.", "The d shell of Ca is wide enough to take in part of the neighbours' states, so its weight at the Fermi level can be too high."], "caution": "Some of these results are doubtful; see the notes after them.", "structure": {"cell": {"a": 5.172, "b": 9.129, "c": 9.198}, "sites": [["Ca", "2a", 0, 0, 0], ["Mg", "4g", 0, 0.3375, 0], ["Mg", "4i", 0, 0, 0.3477], ["Mg", "4j", 0.5, 0, 0.1903], ["Cu", "4h", 0, 0.268, 0.5], ["Cu", "8k", 0.25, 0.25, 0.25]], "relaxed_in": "r²SCAN", "starting_structure": "a calculated one from the Alexandria database"}, "values": {"filled_shells": {"Cu 3d": {"electrons_per_atom": 9.8, "centre_eV": -3.1, "lower_mark_eV": -3.9, "upper_mark_eV": -2.3}}, "states_at_the_fermi_level_per_eV_per_atom": 0.4, "mean_states_per_eV_per_atom_in_ranges_from_the_fermi_level": {"−1.5 to 0 eV": 0.38, "−0.3 to 0 eV": 0.41, "0 to 0.3 eV": 0.39, "0 to 1.5 eV": 0.35}, "shares_at_the_fermi_level_percent": {"Ca 3d": 14, "Cu 3d": 9, "the rest": 77}, "states_at_the_fermi_level_per_eV_per_atom_of_its_element": {"Ca 3d": 0.75, "Cu 3d": 0.078}}, "ground_state": {"method": "r²SCAN", "program": "our DFT code", "energy_above_hull_meV_per_atom": 42, "magnetic_order": "none"}, "notes_on_the_results": {"notes": ["Within 1.5 eV of the Fermi level the density of states, per eV and atom and averaged over about 0.1 eV, is highest (0.45) at +0.85 eV. Within 1.5 eV of the Fermi level it is lowest (0.23) at +1.40 eV.", "The rest of the states lies in shells that aren't named, such as most elements' outer s, or in no orbital, as between the atoms. At the Fermi level it is so large that the named shells are a poor description. Most metals' empty p shells aren't projected on, so their neighbours' counts and shares take in part of that weight."]}, "run_times": {"this_property": ["Our DFT code, r²SCAN single point with density of states, 2 runs (13 atoms, 8×8×8 k-mesh, 15×15×15 k-mesh for the density of states): 60 to 65 s each on 16 vCPUs (AMD EPYC).", "Of these, the runs added for the analysis of the shells (methods run: r²SCAN) used 17 vCPU-minutes.", "Of these, the runs added for the analysis of the Fermi level (methods run: r²SCAN) used 16 vCPU-minutes.", "A calculation may also rest on runs that weren't added for it."]}}